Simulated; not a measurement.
{"formula": "Cu3MgCo4O12", "space_group": "Im-3", "property": "relaxed structure and formation energy", "method": {"name": "r²SCAN+U (U = 3 eV on Cu and 2.3 eV on Co)", "program": "dft", "known_error": "On oxides, oxysalts and halides of mono- and divalent Cu in our tests, each left out of the fit of its elements' energies, it missed measured formation enthalpies by 0.02 eV per atom on average. Its competing phases and elements may have used any of our builds. Put on one zero, their energies agreed within 0.13 meV per atom in nine of ten, but about one magnetic run in fifty ended in another state."}, "notes": ["A learned potential took the relaxation's first steps, and DFT finished it. No distortion of lower symmetry was looked for, except any that an order of spins or orbitals brings, so the crystal may be unstable against one.", "The hull is built from a list of measured and predicted phases of these elements, in the same method. Most of those were relaxed by a learned potential and then loosely by DFT, which in a few left the potential's cell as it was.", "The energies of the metals with a U, and of O₂, F₂ and Cl₂, each have a shift that is fitted to measured formation enthalpies.", "The states at the Fermi level are averaged over about 0.1 eV.", "The formation energy is relative to Cu's fitted energy, hcp Mg, Co's fitted energy and O₂'s fitted energy.", "The relaxed crystal is itself among the listed phases, one from the Materials Project.", "r²SCAN+U can choose the wrong magnetic order, or give one to a crystal that really has none."], "caution": "Some of these results are doubtful; see the notes after them.", "structure": {"cell": {"a": 7.045}, "sites": [["Cu", "6b", 0, 0.5, 0.5], ["Mg", "2a", 0, 0, 0], ["Co", "8c", 0.25, 0.25, 0.25], ["O", "24g", 0, 0.173, 0.3047]], "relaxed_in": "r²SCAN+U (U = 3 eV on Cu and 2.3 eV on Co)", "before_relaxation": {"source": "a calculated one from the Alexandria database", "space_group": "Im-3", "cell": {"a": 7.2}, "sites": [["Cu", "6b", 0, 0.5, 0.5], ["Mg", "2a", 0, 0, 0], ["Co", "8c", 0.25, 0.25, 0.25], ["O", "24g", 0, 0.1723, 0.3053]]}}, "values": {"formation_energy_eV_per_atom": -1.042, "energy_above_hull_meV_per_atom": 130, "band_gap_eV": 0.0, "states_at_fermi_level_per_eV_per_atom": 0.35, "unenhanced_sommerfeld_coefficient_mJ_per_K2_per_mol_of_atoms": 0.82, "density_g_per_cm3": 6.1, "volume_Å3_per_atom": 8.74, "magnetic_order": "ferrimagnetic", "kind_of_order_is_decided_in_this_method": true, "net_moment_μB_per_formula_unit": 0.39, "dimensions_of_bonding": 3, "is_polar": false, "nearest_neighbours_Å": {"Cu–O": 1.84, "Co–O": 1.88, "Mg–O": 2.47}, "neighbours": {"Cu": "4 O at 1.84 Å [CuO₄ square, angles 83 to 97°]", "Mg": "12 O at 2.47 Å [MgO₁₂ icosahedron]", "Co": "6 O at 1.88 Å [CoO₆ octahedron]", "O": "1 Cu at 1.84 Å, 2 Co at 1.88 Å and 1 Mg at 2.47 Å"}, "shortest_distances_of_other_pairs_Å": {"Cu–Co": 3.05, "Mg–Co": 3.05, "Cu–Cu": 3.52, "Cu–Mg": 3.52, "Co–Co": 3.52}, "lowest_mixture_of_other_formulas": [{"formula": "MgCo2O4", "space_group": "Fd-3m", "share_of_atoms": 0.35, "formation_energy_eV_per_atom": -1.78, "structure_is_from": "the Materials Project"}, {"formula": "CuO", "space_group": "C2/c", "share_of_atoms": 0.3, "formation_energy_eV_per_atom": -0.813, "structure_is_from": "the Materials Project"}, {"formula": "Co3O4", "space_group": "Fd-3m", "share_of_atoms": 0.233, "formation_energy_eV_per_atom": -1.309, "structure_is_from": "the Materials Project"}, {"formula": "O2", "share_of_atoms": 0.117}], "energy_above_that_mixture_meV_per_atom": 130}, "notes_on_the_results": {"notes": ["Through its 4 O, Cu shares edges with 2 Mg, and corners with 8 Co. Through its 12 O, Mg shares faces with 8 Co, and edges with 6 Cu. Through its 6 O, Co shares faces with 2 Mg, and corners with 6 Cu and 6 Co (Co–O–Co 139°).", "Another structure of this formula, one from the Materials Project in space group R3, is level with the crystal, and has nearly the same volume.", "Occupations of the d shells' natural orbitals, out of 1 for each spin, with U = 2.3 eV on Co and 3 eV on Cu: Cu, majority 0.99 × 3, 0.98, 0.65 and minority 0.99 × 3, 0.98, 0.63; Co, majority 0.99, 0.98, 0.96, 0.35, 0.34 and minority 0.98, 0.96 × 2, 0.35, 0.34.", "Its Fermi level lies about 0.3 eV below a gap of about 0.5 eV, with 1 hole between them for every 20 atoms.", "The crystal comes out as a metal with its U, which suits insulators: a U favours moments, and an order of charges or orbitals that would open a gap can be missed."]}, "run_times": {"relaxation_and_ground_state": ["The learned potential PET-OMat, first guess at the structure, which DFT may not use (20 atoms): 14 s on 4 vCPUs (AMD EPYC).", "r²SCAN+U single point, 21 runs (20 atoms): from 8 s to 42 s (both of those: 4×4×4 k-mesh, spin-polarised) on 4 vCPUs, summing to 7.5 min.", "r²SCAN+U single point, 8 runs (spin-polarised): from 13 s to 54 s (both of those: 20 atoms, 108 k-points, light settings) on 16 vCPUs, summing to 3.6 min.", "r²SCAN+U search for the lowest filling of the orbitals, 2 runs (20 atoms, spin-polarised, light settings): 2.7 min (16 k-points) and 13 min (3×3×3 k-mesh) on 4 vCPUs.", "r²SCAN+U relaxation, 5 runs (20 atoms): from 31 s (500 k-points, 5 steps) to 60 s (192 k-points, spin-polarised, 7 steps) on 16 vCPUs (Intel Xeon), summing to 3.5 min.", "r²SCAN+U single point with band energies, 3 runs (20 atoms, 500 k-points, spin-polarised): from 28 s (bands at 244 k-points) to 34 s (bands at 15 k-points) on 16 vCPUs, summing to 91 s.", "Together these used 3.9 vCPU-hours."]}}